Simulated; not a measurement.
{"series": "Core levels after adsorption of MoO2Cl2 on Ru(0001)", "what_changes": "how the surface is ended", "about": "These values are gathered from the members' own records, and the series may have further members that aren't given here. A pair of members is compared in the methods that have both. The methods disagree on it if two put it in opposite orders, each by more than any stated margin, and it's otherwise too close to tell if one is within that margin. Signs are counted likewise. A percentage is null where the mean size is within the margin. Agreement between methods doesn't show that they're right.", "quantities": [{"quantity": "Mo 3d5/2 binding energy from the Fermi level, in eV", "methods_and_checks": ["Plane-wave PAW DFT in VASP 6.6.1, as the difference of total energies with and without a core hole, corrected on a surface for the hole's periodic images. Each functional takes the same structure, which r²SCAN+rVV10 in our DFT code relaxed, mostly from a learned potential's proposal. Each element's binding energies are tied to one measured line, so the functionals' agreement on their size shows little, and it's their changes between members that test them. The runs have a frozen core, and on our test molecules r²SCAN's 2p shifts of Al, Si, P and S were on average 6 to 7% larger than all-electron PySCF's, by up to 0.6 eV, and some metals' were off by as large a share or more. A small shift whose initial- and final-state parts nearly cancel can be off by a larger one. A member with unlike atoms of an element gives the sort that its note names. Unless the quantity names an element, that atom can be of another element from one member to the next, as the one that binds comes first. Outside metals each face has its own zero, its vacuum level, so a change of binding energy between faces includes that of their potentials, and spectra wouldn't show it as it stands. Members can differ in their site and coverage, and their own records have the known errors."], "members": [{"member": "bare Ru(0001)", "note": "3d5/2 of Mo in MoO2Cl2, bonded to 2 O and 2 Cl, and to Ru of the surface; its own record has a doubt; its sort is unchecked against measurements", "r²SCAN": 229.06, "RPBE": 228.92, "PBEsol": 228.9}, {"member": "Ru(0001), with a quarter layer of O in hcp hollows (2×2)", "note": "3d5/2 of Mo in MoO2Cl2, bonded to 2 O and 2 Cl, and to O of the surface; its own record has a doubt; its sort is unchecked against measurements", "r²SCAN": 229.53, "RPBE": 229.33, "PBEsol": 229.3}], "agreement": {"margin": 0.1, "all methods": {"on_each_member's_sign": {"agree": 2, "disagree": 0}, "on_each_pair's_order": {"agree": 1, "disagree": 0}}, "RPBE against r²SCAN": {"on_each_member's_sign": {"agree": 2, "disagree": 0}, "on_each_pair's_order": {"agree": 1, "disagree": 0}, "mean_difference": -0.17, "mean_absolute_difference_as_percent_of_the_mean_size": 0.1, "mean_absolute_difference_in_changes_between_members_as_percent_of_their_mean_size": 12.8}, "PBEsol against r²SCAN": {"on_each_member's_sign": {"agree": 2, "disagree": 0}, "on_each_pair's_order": {"agree": 1, "disagree": 0}, "mean_difference": -0.195, "mean_absolute_difference_as_percent_of_the_mean_size": 0.1, "mean_absolute_difference_in_changes_between_members_as_percent_of_their_mean_size": 14.9}}}, {"quantity": "shift from free MoO2Cl2's Mo bonded to 2 O and 2 Cl, in eV", "methods_and_checks": ["Plane-wave PAW DFT in VASP 6.6.1, as the difference of total energies with and without a core hole, corrected on a surface for the hole's periodic images. Each functional takes the same structure, which r²SCAN+rVV10 in our DFT code relaxed, mostly from a learned potential's proposal. Each element's binding energies are tied to one measured line, so the functionals' agreement on their size shows little, and it's their changes between members that test them. The runs have a frozen core, and on our test molecules r²SCAN's 2p shifts of Al, Si, P and S were on average 6 to 7% larger than all-electron PySCF's, by up to 0.6 eV, and some metals' were off by as large a share or more. A small shift whose initial- and final-state parts nearly cancel can be off by a larger one. A member with unlike atoms of an element gives the sort that its note names. Unless the quantity names an element, that atom can be of another element from one member to the next, as the one that binds comes first. Outside metals each face has its own zero, its vacuum level, so a change of binding energy between faces includes that of their potentials, and spectra wouldn't show it as it stands. Members can differ in their site and coverage, and their own records have the known errors."], "members": [{"member": "bare Ru(0001)", "note": "3d5/2 of Mo in MoO2Cl2, bonded to 2 O and 2 Cl, and to Ru of the surface; counted from free MoO2Cl2's Mo bonded to 2 O and 2 Cl; its own record has a doubt; its sort is unchecked against measurements", "r²SCAN": -5.5, "RPBE": -5.36, "PBEsol": -5.07}, {"member": "Ru(0001), with a quarter layer of O in hcp hollows (2×2)", "note": "3d5/2 of Mo in MoO2Cl2, bonded to 2 O and 2 Cl, and to O of the surface; counted from free MoO2Cl2's Mo bonded to 2 O and 2 Cl; its own record has a doubt; its sort is unchecked against measurements", "r²SCAN": -4.87, "RPBE": -4.8, "PBEsol": -4.54}], "agreement": {"margin": 0.1, "all methods": {"on_each_member's_sign": {"agree": 2, "disagree": 0}, "on_each_pair's_order": {"agree": 1, "disagree": 0}}, "RPBE against r²SCAN": {"on_each_member's_sign": {"agree": 2, "disagree": 0}, "on_each_pair's_order": {"agree": 1, "disagree": 0}, "mean_difference": 0.105, "mean_absolute_difference_as_percent_of_the_mean_size": 2.0, "mean_absolute_difference_in_changes_between_members_as_percent_of_their_mean_size": 11.1}, "PBEsol against r²SCAN": {"on_each_member's_sign": {"agree": 2, "disagree": 0}, "on_each_pair's_order": {"agree": 1, "disagree": 0}, "mean_difference": 0.38, "mean_absolute_difference_as_percent_of_the_mean_size": 7.3, "mean_absolute_difference_in_changes_between_members_as_percent_of_their_mean_size": 15.9}}}, {"quantity": "Cl 2p3/2 binding energy from the Fermi level, in eV", "methods_and_checks": ["Plane-wave PAW DFT in VASP 6.6.1, as the difference of total energies with and without a core hole, corrected on a surface for the hole's periodic images. Each functional takes the same structure, which r²SCAN+rVV10 in our DFT code relaxed, mostly from a learned potential's proposal. Each element's binding energies are tied to one measured line, so the functionals' agreement on their size shows little, and it's their changes between members that test them. The runs have a frozen core, and on our test molecules r²SCAN's 2p shifts of Al, Si, P and S were on average 6 to 7% larger than all-electron PySCF's, by up to 0.6 eV, and some metals' were off by as large a share or more. A small shift whose initial- and final-state parts nearly cancel can be off by a larger one. A member with unlike atoms of an element gives the sort that its note names. Unless the quantity names an element, that atom can be of another element from one member to the next, as the one that binds comes first. Outside metals each face has its own zero, its vacuum level, so a change of binding energy between faces includes that of their potentials, and spectra wouldn't show it as it stands. Members can differ in their site and coverage, and their own records have the known errors."], "members": [{"member": "bare Ru(0001)", "note": "2p3/2 of Cl in MoO2Cl2, bonded to Mo, and to 2 Ru of the surface; its own record has a doubt; its sort is unchecked against measurements", "r²SCAN": 198.74, "RPBE": 198.78, "PBEsol": 198.84}, {"member": "Ru(0001), with a quarter layer of O in hcp hollows (2×2)", "note": "2p3/2 of Cl in MoO2Cl2, bonded to Mo, and to Ru of the surface; its sort is unchecked against measurements", "r²SCAN": 198.37, "RPBE": 198.41, "PBEsol": 198.44}], "agreement": {"margin": 0.1, "all methods": {"on_each_member's_sign": {"agree": 2, "disagree": 0}, "on_each_pair's_order": {"agree": 1, "disagree": 0}}, "RPBE against r²SCAN": {"on_each_member's_sign": {"agree": 2, "disagree": 0}, "on_each_pair's_order": {"agree": 1, "disagree": 0}, "mean_difference": 0.04, "mean_absolute_difference_as_percent_of_the_mean_size": 0.0, "mean_absolute_difference_in_changes_between_members_as_percent_of_their_mean_size": 0.0}, "PBEsol against r²SCAN": {"on_each_member's_sign": {"agree": 2, "disagree": 0}, "on_each_pair's_order": {"agree": 1, "disagree": 0}, "mean_difference": 0.085, "mean_absolute_difference_as_percent_of_the_mean_size": 0.0, "mean_absolute_difference_in_changes_between_members_as_percent_of_their_mean_size": 8.1}}}, {"quantity": "shift from free MoO2Cl2's Cl bonded to Mo, in eV", "methods_and_checks": ["Plane-wave PAW DFT in VASP 6.6.1, as the difference of total energies with and without a core hole, corrected on a surface for the hole's periodic images. Each functional takes the same structure, which r²SCAN+rVV10 in our DFT code relaxed, mostly from a learned potential's proposal. Each element's binding energies are tied to one measured line, so the functionals' agreement on their size shows little, and it's their changes between members that test them. The runs have a frozen core, and on our test molecules r²SCAN's 2p shifts of Al, Si, P and S were on average 6 to 7% larger than all-electron PySCF's, by up to 0.6 eV, and some metals' were off by as large a share or more. A small shift whose initial- and final-state parts nearly cancel can be off by a larger one. A member with unlike atoms of an element gives the sort that its note names. Unless the quantity names an element, that atom can be of another element from one member to the next, as the one that binds comes first. Outside metals each face has its own zero, its vacuum level, so a change of binding energy between faces includes that of their potentials, and spectra wouldn't show it as it stands. Members can differ in their site and coverage, and their own records have the known errors."], "members": [{"member": "bare Ru(0001)", "note": "2p3/2 of Cl in MoO2Cl2, bonded to Mo, and to 2 Ru of the surface; counted from free MoO2Cl2's Cl bonded to Mo; its own record has a doubt; its sort is unchecked against measurements", "r²SCAN": -2.76, "RPBE": -2.78, "PBEsol": -2.56}, {"member": "Ru(0001), with a quarter layer of O in hcp hollows (2×2)", "note": "2p3/2 of Cl in MoO2Cl2, bonded to Mo, and to Ru of the surface; counted from free MoO2Cl2's Cl bonded to Mo; its sort is unchecked against measurements", "r²SCAN": -2.97, "RPBE": -2.99, "PBEsol": -2.82}], "agreement": {"margin": 0.1, "all methods": {"on_each_member's_sign": {"agree": 2, "disagree": 0}, "on_each_pair's_order": {"agree": 1, "disagree": 0}}, "RPBE against r²SCAN": {"on_each_member's_sign": {"agree": 2, "disagree": 0}, "on_each_pair's_order": {"agree": 1, "disagree": 0}, "mean_difference": -0.02, "mean_absolute_difference_as_percent_of_the_mean_size": 0.7, "mean_absolute_difference_in_changes_between_members_as_percent_of_their_mean_size": 0.0}, "PBEsol against r²SCAN": {"on_each_member's_sign": {"agree": 2, "disagree": 0}, "on_each_pair's_order": {"agree": 1, "disagree": 0}, "mean_difference": 0.175, "mean_absolute_difference_as_percent_of_the_mean_size": 6.1, "mean_absolute_difference_in_changes_between_members_as_percent_of_their_mean_size": 23.8}}}, {"quantity": "O 1s binding energy from the Fermi level, in eV", "methods_and_checks": ["Plane-wave PAW DFT in VASP 6.6.1, as the difference of total energies with and without a core hole, corrected on a surface for the hole's periodic images. Each functional takes the same structure, which r²SCAN+rVV10 in our DFT code relaxed, mostly from a learned potential's proposal. Each element's binding energies are tied to one measured line, so the functionals' agreement on their size shows little, and it's their changes between members that test them. The runs have a frozen core, and on our test molecules r²SCAN's 2p shifts of Al, Si, P and S were on average 6 to 7% larger than all-electron PySCF's, by up to 0.6 eV, and some metals' were off by as large a share or more. A small shift whose initial- and final-state parts nearly cancel can be off by a larger one. A member with unlike atoms of an element gives the sort that its note names. Unless the quantity names an element, that atom can be of another element from one member to the next, as the one that binds comes first. Outside metals each face has its own zero, its vacuum level, so a change of binding energy between faces includes that of their potentials, and spectra wouldn't show it as it stands. Members can differ in their site and coverage, and their own records have the known errors."], "members": [{"member": "bare Ru(0001)", "note": "1s of O in MoO2Cl2, bonded to Mo, and to Ru of the surface; its own record has a doubt; its sort is unchecked against measurements", "r²SCAN": 529.79, "RPBE": 529.86, "PBEsol": 530.04}, {"member": "Ru(0001), with a quarter layer of O in hcp hollows (2×2)", "note": "1s of O in MoO2Cl2, bonded to Mo, and to 2 Ru of the surface; its sort is unchecked against measurements", "r²SCAN": 529.8, "RPBE": 529.89, "PBEsol": 530.13}], "agreement": {"margin": 0.1, "all methods": {"on_each_member's_sign": {"agree": 2, "disagree": 0}, "on_each_pair's_order": {"agree": 0, "disagree": 0, "too_close_to_tell": 1}}, "RPBE against r²SCAN": {"on_each_member's_sign": {"agree": 2, "disagree": 0}, "on_each_pair's_order": {"agree": 0, "disagree": 0, "too_close_to_tell": 1}, "mean_difference": 0.08, "mean_absolute_difference_as_percent_of_the_mean_size": 0.0, "mean_absolute_difference_in_changes_between_members_as_percent_of_their_mean_size": null}, "PBEsol against r²SCAN": {"on_each_member's_sign": {"agree": 2, "disagree": 0}, "on_each_pair's_order": {"agree": 0, "disagree": 0, "too_close_to_tell": 1}, "mean_difference": 0.29, "mean_absolute_difference_as_percent_of_the_mean_size": 0.1, "mean_absolute_difference_in_changes_between_members_as_percent_of_their_mean_size": null}}}, {"quantity": "shift from free MoO2Cl2's O bonded to Mo, in eV", "methods_and_checks": ["Plane-wave PAW DFT in VASP 6.6.1, as the difference of total energies with and without a core hole, corrected on a surface for the hole's periodic images. Each functional takes the same structure, which r²SCAN+rVV10 in our DFT code relaxed, mostly from a learned potential's proposal. Each element's binding energies are tied to one measured line, so the functionals' agreement on their size shows little, and it's their changes between members that test them. The runs have a frozen core, and on our test molecules r²SCAN's 2p shifts of Al, Si, P and S were on average 6 to 7% larger than all-electron PySCF's, by up to 0.6 eV, and some metals' were off by as large a share or more. A small shift whose initial- and final-state parts nearly cancel can be off by a larger one. A member with unlike atoms of an element gives the sort that its note names. Unless the quantity names an element, that atom can be of another element from one member to the next, as the one that binds comes first. Outside metals each face has its own zero, its vacuum level, so a change of binding energy between faces includes that of their potentials, and spectra wouldn't show it as it stands. Members can differ in their site and coverage, and their own records have the known errors."], "members": [{"member": "bare Ru(0001)", "note": "1s of O in MoO2Cl2, bonded to Mo, and to Ru of the surface; counted from free MoO2Cl2's O bonded to Mo; its own record has a doubt; its sort is unchecked against measurements", "r²SCAN": -3.55, "RPBE": -3.52, "PBEsol": -3.25}, {"member": "Ru(0001), with a quarter layer of O in hcp hollows (2×2)", "note": "1s of O in MoO2Cl2, bonded to Mo, and to 2 Ru of the surface; counted from free MoO2Cl2's O bonded to Mo; its sort is unchecked against measurements", "r²SCAN": -3.38, "RPBE": -3.33, "PBEsol": -3.03}], "agreement": {"margin": 0.1, "all methods": {"on_each_member's_sign": {"agree": 2, "disagree": 0}, "on_each_pair's_order": {"agree": 1, "disagree": 0}}, "RPBE against r²SCAN": {"on_each_member's_sign": {"agree": 2, "disagree": 0}, "on_each_pair's_order": {"agree": 1, "disagree": 0}, "mean_difference": 0.04, "mean_absolute_difference_as_percent_of_the_mean_size": 1.2, "mean_absolute_difference_in_changes_between_members_as_percent_of_their_mean_size": 11.8}, "PBEsol against r²SCAN": {"on_each_member's_sign": {"agree": 2, "disagree": 0}, "on_each_pair's_order": {"agree": 1, "disagree": 0}, "mean_difference": 0.325, "mean_absolute_difference_as_percent_of_the_mean_size": 9.4, "mean_absolute_difference_in_changes_between_members_as_percent_of_their_mean_size": 29.4}}}, {"quantity": "shift from the substrate's own line, of a surface atom that the species has changed, in eV", "methods_and_checks": ["Plane-wave PAW DFT in VASP 6.6.1, as the difference of total energies with and without a core hole, corrected on a surface for the hole's periodic images. Each functional takes the same structure, which r²SCAN+rVV10 in our DFT code relaxed, mostly from a learned potential's proposal. Each element's binding energies are tied to one measured line, so the functionals' agreement on their size shows little, and it's their changes between members that test them. The runs have a frozen core, and on our test molecules r²SCAN's 2p shifts of Al, Si, P and S were on average 6 to 7% larger than all-electron PySCF's, by up to 0.6 eV, and some metals' were off by as large a share or more. A small shift whose initial- and final-state parts nearly cancel can be off by a larger one. A member with unlike atoms of an element gives the sort that its note names. Unless the quantity names an element, that atom can be of another element from one member to the next, as the one that binds comes first. Outside metals each face has its own zero, its vacuum level, so a change of binding energy between faces includes that of their potentials, and spectra wouldn't show it as it stands. Members can differ in their site and coverage, and their own records have the known errors."], "members": [{"member": "bare Ru(0001)", "note": "3d5/2 of surface Ru bonded to 9 Ru, and to O of the species; its own record has a doubt; its sort is unchecked against measurements", "r²SCAN": -0.09, "RPBE": -0.08, "PBEsol": -0.06}, {"member": "Ru(0001), with a quarter layer of O in hcp hollows (2×2)", "note": "3d5/2 of surface Ru bonded to O and 9 Ru, and to O of the species; its sort is unchecked against measurements", "r²SCAN": 0.19, "RPBE": 0.15, "PBEsol": 0.15}], "agreement": {"margin": 0.1, "all methods": {"on_each_member's_sign": {"agree": 1, "disagree": 0, "too_close_to_tell": 1}, "on_each_pair's_order": {"agree": 1, "disagree": 0}}, "RPBE against r²SCAN": {"on_each_member's_sign": {"agree": 1, "disagree": 0, "too_close_to_tell": 1}, "on_each_pair's_order": {"agree": 1, "disagree": 0}, "mean_difference": -0.015, "mean_absolute_difference_as_percent_of_the_mean_size": 17.9, "mean_absolute_difference_in_changes_between_members_as_percent_of_their_mean_size": 17.9}, "PBEsol against r²SCAN": {"on_each_member's_sign": {"agree": 1, "disagree": 0, "too_close_to_tell": 1}, "on_each_pair's_order": {"agree": 1, "disagree": 0}, "mean_difference": -0.005, "mean_absolute_difference_as_percent_of_the_mean_size": 25.0, "mean_absolute_difference_in_changes_between_members_as_percent_of_their_mean_size": 25.0}}}]}